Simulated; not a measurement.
{"formula": "Y2Fe3Ge4", "space_group": "Cmce", "property": "altermagnetism and spin splitting", "method": {"name": "r²SCAN", "program": "dft", "known_error": "Its classing of a given order agreed with a second analysis for all 137 antiferromagnets in our tests, so it is as sure as the calculated order and structure."}, "notes": ["The remaining notes are on the crystal's structure and ground state.", "r²SCAN puts the magnetic metals Cr, Fe and Co too low in energy beside many of their compounds, so one that has been made can seem unstable, most of all where that element is among its competing phases.", "r²SCAN can give a metal moments that are too large, or that the real one lacks, and can choose the wrong order."], "structure": {"cell": {"a": 5.504, "b": 15.009, "c": 7.394}, "sites": [["Y", "8f", 0, 0.111, 0.4098], ["Fe", "4a", 0, 0, 0], ["Fe", "8e", 0.25, 0.2835, 0.25], ["Ge", "8e", 0.25, 0.448, 0.25], ["Ge", "8f", 0, 0.1875, 0.0388]], "relaxed_in": "r²SCAN", "starting_structure": "a calculated one from the Alexandria database"}, "values": {"is_altermagnet": false, "largest_spin_moment_within_a_sphere_μB": 2.64, "best_other_order_less_best_altermagnet_meV_per_magnetic_atom": -11}, "ground_state": {"method": "r²SCAN", "program": "dft", "energy_above_hull_meV_per_atom": 117, "magnetic_order": "antiferromagnetic"}, "notes_on_the_results": {"notes": ["In the calculated order, spins are parallel out to 2.75 Å, and opposed in all of the Fe2–Fe2 pairs at 3.83 Å and in all of the Fe1–Fe2 pairs at 3.98 Å. An element's sites are numbered as they come in the structure. The real crystal's pattern can be another.", "It isn't an altermagnet, since a translation takes one spin's atoms to the other's, which makes the two spins' bands the same at every k-point. Of the orders that were searched, the best altermagnet lies 11 meV per Fe higher."]}}